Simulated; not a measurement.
{"formula": "La4Bi3N2", "space_group": "C2/m", "property": "Bader charges", "method": {"name": "r²SCAN+rVV10, with Bader's analysis of the density", "program": "our DFT code", "known_error": "In our tests on over 100 crystals, our DFT code's and VASP's mean charges of an element differed by 0.01 e in the median, and by about 0.3 e at most, in perchlorates, where our DFT code's match a calculation with all the electrons."}, "notes": ["Sites are numbered by element in the order of the structure's list, and are given only where an element's atoms differ by 0.05 e or more.", "A Bader charge is not an oxidation state: in a salt it's usually smaller, and in an alloy it also counts how the atoms share the space.", "Our own script averages the atoms' charges, and gives any maximum of the density on a bond between two like atoms of a non-metal or metalloid to those atoms.", "Electrons between the atoms, as in an electride, count as an atom's unless the density has a maximum there.", "The values leave out spin–orbit coupling."], "structure": {"cell": {"a": 14.997, "b": 4.288, "c": 10.322, "beta": 124.69}, "sites": [["La", "4i", 0.1259, 0, 0.3984], ["La", "4i", 0.3042, 0, 0.8463], ["Bi", "2a", 0, 0, 0], ["Bi", "4i", 0.4156, 0, 0.3256], ["N", "4i", 0.3024, 0, 0.6374]], "relaxed_in": "r²SCAN+rVV10", "starting_structure": "a calculated one from the Alexandria database"}, "values": {"mean_charges_e": {"La": 1.65, "Bi": -1.09, "N": -1.65}, "charges_of_unlike_sites_e": {"La1": 1.78, "La2": 1.52, "Bi1": -1.39, "Bi2": -0.95}, "mean_basin_volumes_Å3": {"La": 24.9, "Bi": 46.6, "N": 16.7}}, "ground_state": {"method": "r²SCAN+rVV10", "program": "our DFT code", "energy_above_hull_meV_per_atom": 109, "magnetic_order": "none"}, "run_times": {"this_property": ["Our DFT code, r²SCAN+rVV10 single point with Bader charges (9 atoms, 375 k-points): 23 s on 16 vCPUs (AMD EPYC)."]}}